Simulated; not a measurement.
{"formula": "Y2MgS4", "space_group": "Fd-3m", "property": "point defect", "of": {"defect": "Y on Mg's site"}, "method": {"name": "r²SCAN supercell at one k-point, searched from several starting structures in PBEsol, corrected for its size, and set against HSE06's band edges", "program": "VASP 6.6.1, with our DFT code for the band edges and the permittivity, and pydefect 0.10.1 for the correction"}, "notes": ["Charges from +1 to −1 were calculated, in a supercell of 56 atoms whose images lie 11.1 Å apart. There, at one mean-value k-point, away from Γ, VASP relaxed nine defect structures with PBEsol, and then, with r²SCAN, the best at each charge that the defect held. A relaxation stops, often at its first step in the second functional, once it is predicted to gain under 4 meV more in the first or 8 meV in the second, and that gain is counted. One that runs out of steps may have up to 50 meV left. The size correction (after Kumagai and Oba) uses a static permittivity of 11.8.", "The remaining notes are on the crystal's structure and ground state.", "The gap in r²SCAN is typically 20 to 30% too narrow, by our tests."], "caution": "Some of these results are doubtful; see the notes after them.", "structure": {"origin_choice": 2, "cell": {"a": 11.141}, "sites": [["Y", "16c", 0, 0, 0], ["Mg", "8b", 0.375, 0.375, 0.375], ["S", "32e", 0.2456, 0.2456, 0.2456]], "relaxed_in": "r²SCAN", "starting_structure": "a calculated one from the Materials Project"}, "values": {"host_band_gap_eV": 2.78, "stable_charges": [1, 0], "further_charges_may_be_stable": true, "transition_levels": [{"charges": "+1/0", "above_valence_band_eV": 2.74, "below_conduction_band_eV": 0.04, "kind": "shallow donor"}], "formation_energy_with_fermi_level_at_valence_band_top_eV": {"+1": -2.1, "0": 0.63}, "formation_energy_with_fermi_level_in_mid_gap_eV": -0.71, "growth_for_these_energies": {"favours_the_defect": "most", "chemical_potentials_from_elements_at_0_K_eV": {"Y": -1.98, "Mg": -0.66}, "in_equilibrium_with": ["the phases into which the crystal would decompose, in its place", "solid MgS from the Materials Project", "solid Y₂S₃ (structure by analogy)", "solid Y₃S₄ (structure by analogy)"]}, "opposite_growth": {"chemical_potentials_from_elements_at_0_K_eV": {"Y": -6.02, "Mg": -3.35}, "in_equilibrium_with": ["the phases into which the crystal would decompose, in its place", "elemental S", "solid MgS from the Materials Project", "solid Y₂S₃ (structure by analogy)"], "adds_to_formation_energy_eV": 1.35}}, "ground_state": {"method": "r²SCAN", "program": "our DFT code", "energy_above_hull_meV_per_atom": 11, "magnetic_order": "none"}, "notes_on_the_results": {"notes": ["Aligned by the mean electrostatic potential, HSE06's valence-band top lies 0.40 eV below r²SCAN's, and its conduction-band bottom 0.10 eV above r²SCAN's, whose gap is 2.28 eV with the supercell's settings. Unless it is said below, a deep level stays put while those edges move, so its depth changes by that edge's shift.", "The level (+1/0) is shallow: no deeper state of its electron was found by a search that began in PBEsol, and a hydrogen-like model with a calculated band mass of 0.46 free-electron masses binds it by roughly 0.045 eV.", "At a charge of +1, it has 4 S at 2.62 Å, where Mg had 4 S at 2.50 Å.", "These energies put the crystal 11 meV per atom above its competing phases of other formulas, which is within the functional's error, so it is taken as level with them, which narrows the chemical potentials' range or fixes them.", "At a charge of −1 the extra electrons spread widely from each of the search's usual starting structures that settled in PBEsol, whose conduction band lies too low. So three distorted starting structures were relaxed again at a k-point where that band lies 0.67 eV higher. None gave a settled structure with those electrons localised in the gap. A DX centre isn't ruled out.", "With the Fermi level less than 2.10 eV above the valence-band top its energy is below zero, so it would form until it had pushed the Fermi level back.", "Only the nearest neighbours are listed, so longer bonds may be left out. HSE06 often makes so wide a gap too narrow, by a few tenths of an eV or, in the widest, by over 2 eV, so levels may lie further from one edge or both than is given, and one just inside the true gap may be missed. The edges' error also passes into the formation energies of charged states, and of those with a shallow or localised carrier."], "on_the_method": {"known_error": "This sort of defect wasn't checked systematically, but donors' levels deeper than 0.1 eV were 0.4 eV from measured ones on average, and anion vacancies' 0.6 eV; formation energies were 0.5 eV off for Schottky and Frenkel pairs, nearly all in halides, and a like calculation of neutral oxygen vacancies was 0.8 eV off."}}, "run_times": {"this_property": ["Our DFT code, r²SCAN single point (14 atoms, 3×3×3 k-mesh): 5 s on 4 vCPUs (Intel Xeon).", "Our DFT code, HSE06 single point (14 atoms, 3×3×3 k-mesh): 12 s on 16 vCPUs (AMD EPYC).", "Our DFT code, r²SCAN single point with band energies (14 atoms, 4×4×4 k-mesh, bands at 4 k-points): 7 s on 4 vCPUs (Intel Xeon).", "Our DFT code, r²SCAN DFPT Γ-point phonons, permittivity and Born charges with their ground state (14 atoms, 4×4×4 k-mesh, further k-points of its own for the field's response): 35 s on 16 vCPUs (AMD EPYC).", "pydefect, finite-size charge corrections, 8 runs: 2 to 4 s each on 4 vCPUs (AMD EPYC), summing to 25 s.", "Its runs, timed or not, include those on the perfect crystal, and any on an element, but not those behind its hull of competing phases."]}}